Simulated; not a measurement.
{"material": "amorphous SiO₂/largely crystalline HfO₂ with an oxide layer of 50% Ge and 50% Sr, at 3.6×10¹⁴ cations/cm²", "family": "thinner and thicker dipole layers between amorphous silica and largely crystalline hafnia", "design": {"dopant": "Sr", "codopant": "Ge", "share": 50, "cations": 4}, "added_cations_1e14_per_cm2": {"Ge": 1.81, "Sr": 1.81}, "method": "Learned potentials made this structure. NEP89 quenched the two films, and PET-MAD relaxed them, and then, with every mass set to 25 u, melted the middle of the stack at 5000 K, held it at 3200 K for 4.5 ps, cooled it to 1400 K in 9 ps and then to 100 K, and relaxed it. r²SCAN at 500 eV (PAW, Γ point, dipole correction) then relaxed it for up to 12 steps, towards 0.12 eV/Å. Atoms tagged 0 stayed where the potentials put them, and those tagged 2 moved as one body. The undoped stacks' and crystalline oxides' values were calculated beforehand in the DFT code, with the same PAW files. A threshold shift is the vacuum step of a blank, which is the same stack with a layer of HfO₂, less this stack's. The blank's layer has as many cations as this one. What HSE06 adds to the blank is taken from a blank with eight. No cell was tested for whether bonds still join the silica to the hafnia.", "check_against_measurements": "At this dose the method failed its check. With La, Al and Y, mean shifts from the blank were 0.165 V off, where predicting no shift gives 0.166, though the three came out in the measured order. From the stack with no layer, which wasn't the check's zero, they were 0.05 V off. The measured values were interpolated or scaled from other doses, and the other elements and quantities are unchecked at this one. No measured shift was compared for Ge. Measured with Sr alone, in other stacks: the most negative of five caps of unknown dose (Kirsch et al., Applied Physics Letters, 2008), whose shifts were 0.25 to 0.6 V in size (Sivasubramani et al., VLSI Symposium 2007).", "limits": "There is no silicon channel, gate metal or fixed charge, and the layer was put at the interface by hand. The potentials have no explicit long-range electrostatics. PET-MAD's energies favour large dipoles more than r²SCAN's do, so it probably exaggerates differences between layers. The slab's free faces can set its gap. The melt's height is fixed by an assumed volume for each oxide, which the added thickness mostly repeats.", "note": "This is one small glass. Its step scatters from glass to glass by 0.6 to 1.2 V, depending on the layer, so only the mean of many is a prediction. A state's shares are as the DFT code divides it among the atoms, and another division would give other shares.", "zero_of_the_shifts": "The blank only adds HfO₂ to HfO₂, which should shift nothing, yet its vacuum step lies 0.21 ± 0.05 V from that of the stack with no layer, for an unknown cause. So the zero of these shifts is unsure by about that much, and those from the blank were mostly more negative than the measured ones.", "threshold_shift_of_all_cells_V": {"mean": -0.44, "standard_error": 0.072, "cells": 128, "mean_from_the_stack_with_no_layer": -0.226}, "r2SCAN": {"vacuum_step_hafnia_less_silica_eV": 0.739, "slab_gap_eV": 3.527, "highest_filled_state_shares": {"O": 0.95, "Si": 0.0, "Hf": 0.03, "Ge": 0.01, "Sr": 0.01}, "lowest_empty_state_shares": {"O": 0.73, "Si": 0.22, "Hf": 0.02, "Ge": 0.01, "Sr": 0.02}, "threshold_shift_V": -2.142, "largest_force_left_eV_per_angstrom": 0.076, "dopants": {"Ge": {"effective_coordination_number": 3.88, "oxygen_bond_angstrom": 1.768, "share_of_its_oxygens_on_Si": 0.0, "share_of_its_oxygens_on_Hf": 0.71}, "Sr": {"effective_coordination_number": 5.54, "oxygen_bond_angstrom": 2.558, "share_of_its_oxygens_on_Si": 0.0, "share_of_its_oxygens_on_Hf": 0.91}}, "Si_O_Si_bridges": 48, "oxygens_on_one_Si": 0, "O_O_bonds": 0}, "structure_from_the_learned_potentials": {"cell_angstrom": [10.5, 10.5, 28.0], "elements": "O O O Si O Si Si Si Si O O O Si O O Si O O Si O Si O O Si O Si O Si O Si O O O O O Si O O Si O Si O O O O O O Si O O O O O O O Si O Si Si Si Si O Si O O O O O Si O O O O Hf O Hf Hf O O O O O O O O O Hf Hf O O O Hf O Hf O O O O Hf O Hf O O O Hf O Hf Hf O O O O Hf Hf Hf O Hf Hf O Hf O O O Hf Hf Hf O O O Hf O Hf O O O O O O O O Hf O O O Ge O O Sr Ge O O Sr O O", "tags": "1010011110010111110000110000100011111101010100100001000111101011010101002212212212222111212111222221221121112122122111121111221212211121211112221111111111", "positions_angstrom": [[2.883, 5.307, 10.222], [8.64, 5.703, 7.621], [2.222, 9.797, 9.248], [5.654, 4.928, 6.811], [6.681, 10.021, 8.921], [5.949, 0.935, 9.177], [0.65, 4.162, 11.918], [2.521, 6.349, 11.431], [1.622, 4.814, 9.294], [6.353, 4.644, 8.258], [8.553, 8.902, 7.503], [1.109, 7.912, 14.603], [1.719, 0.686, 8.602], [8.175, 1.019, 12.058], [8.205, 6.194, 11.961], [9.176, 10.348, 11.504], [4.613, 0.637, 10.061], [9.405, 9.352, 15.98], [2.967, 1.622, 6.033], [2.766, 3.223, 5.722], [8.082, 9.222, 9.0], [2.188, 3.916, 8.091], [7.896, 7.835, 9.844], [1.387, 1.327, 11.548], [8.873, 7.211, 5.474], [7.969, 4.474, 8.468], [9.904, 9.843, 5.462], [2.728, 4.519, 6.676], [9.588, 4.112, 12.434], [0.227, 0.651, 6.003], [0.451, 7.987, 6.843], [4.494, 1.259, 5.54], [7.152, 3.567, 12.167], [9.084, 10.163, 9.881], [8.359, 4.476, 10.014], [2.801, 8.329, 9.448], [1.4, 1.581, 9.927], [6.258, 7.722, 11.903], [8.563, 2.838, 6.08], [2.863, 0.906, 12.02], [8.208, 5.837, 6.05], [6.813, 1.961, 10.097], [2.876, 1.287, 7.627], [5.51, 1.495, 12.363], [8.455, 3.114, 7.694], [5.592, 3.574, 5.946], [1.464, 5.515, 12.356], [9.53, 8.482, 6.29], [0.432, 0.506, 7.619], [6.58, 5.996, 6.003], [1.726, 0.815, 5.341], [1.912, 7.658, 10.669], [4.114, 5.325, 6.937], [0.811, 6.047, 8.63], [7.326, 1.817, 5.665], [7.807, 7.683, 11.458], [4.531, 9.538, 12.258], [4.372, 0.535, 11.672], [4.739, 8.095, 11.587], [1.43, 6.865, 7.378], [6.924, 1.995, 11.716], [1.761, 5.754, 6.227], [8.263, 4.629, 11.601], [0.566, 4.143, 10.303], [8.563, 4.352, 5.394], [3.838, 6.874, 12.241], [5.712, 1.647, 7.778], [4.334, 8.21, 10.011], [5.797, 2.002, 6.208], [8.691, 8.891, 12.112], [2.737, 7.598, 8.008], [9.898, 2.016, 5.699], [8.24, 3.092, 20.846], [9.714, 10.091, 22.23], [6.909, 8.3, 18.949], [9.716, 3.091, 22.23], [1.877, 8.341, 21.127], [7.771, 4.716, 15.161], [0.51, 4.839, 22.598], [2.99, 6.591, 20.843], [8.417, 1.775, 15.02], [5.711, 6.593, 20.649], [8.569, 1.343, 22.659], [3.318, 4.841, 22.657], [8.238, 6.594, 20.847], [6.933, 3.101, 17.131], [5.426, 3.054, 18.481], [5.502, 10.17, 18.463], [0.509, 8.342, 22.601], [1.643, 8.292, 19.031], [5.71, 10.092, 20.65], [8.136, 8.29, 17.257], [4.372, 3.554, 16.622], [0.163, 6.564, 18.564], [0.463, 3.091, 20.642], [5.758, 1.341, 22.606], [2.992, 3.092, 20.842], [8.569, 8.344, 22.659], [4.464, 3.09, 22.233], [4.375, 8.356, 18.96], [7.127, 1.343, 21.134], [3.316, 1.342, 22.656], [4.389, 1.367, 18.389], [4.216, 9.743, 16.839], [7.128, 4.842, 21.133], [6.88, 1.318, 18.979], [5.497, 6.599, 18.584], [0.374, 10.121, 18.588], [0.461, 10.09, 20.644], [1.646, 3.256, 16.998], [0.461, 6.592, 20.644], [8.57, 4.844, 22.658], [3.049, 8.299, 17.479], [7.125, 8.343, 21.136], [1.879, 4.84, 21.127], [1.504, 1.314, 19.008], [2.936, 4.808, 17.285], [9.243, 3.574, 14.794], [1.498, 6.588, 16.97], [4.461, 10.091, 22.234], [9.598, 8.48, 18.656], [6.876, 4.947, 18.98], [1.604, 4.894, 18.977], [8.102, 4.919, 17.339], [1.878, 1.342, 21.127], [9.714, 6.592, 22.23], [9.477, 3.377, 16.776], [5.758, 4.841, 22.603], [0.19, 0.274, 11.858], [4.461, 6.59, 22.233], [5.713, 3.091, 20.649], [8.025, 1.409, 16.935], [1.456, 9.64, 16.91], [4.334, 4.829, 18.822], [3.316, 8.341, 22.655], [9.594, 4.805, 18.794], [0.509, 1.342, 22.598], [9.296, 6.585, 17.017], [7.03, 10.109, 17.0], [9.656, 1.169, 18.088], [0.334, 3.078, 18.442], [2.989, 10.092, 20.843], [8.238, 10.092, 20.846], [5.757, 8.341, 22.608], [0.528, 9.489, 15.31], [4.12, 6.636, 17.015], [6.773, 6.626, 16.928], [2.926, 1.305, 16.295], [1.307, 6.239, 15.163], [1.146, 0.393, 14.6], [0.127, 5.06, 14.739], [5.341, 5.301, 15.11], [2.842, 5.409, 15.118], [1.201, 2.73, 12.378]]}, "structure_after_r2SCAN": {"cell_angstrom": [10.5, 10.5, 28.0], "elements": "O O O Si O Si Si Si Si O O O Si O O Si O O Si O Si O O Si O Si O Si O Si O O O O O Si O O Si O Si O O O O O O Si O O O O O O O Si O Si Si Si Si O Si O O O O O Si O O O O Hf O Hf Hf O O O O O O O O O Hf Hf O O O Hf O Hf O O O O Hf O Hf O O O Hf O Hf Hf O O O O Hf Hf Hf O Hf Hf O Hf O O O Hf Hf Hf O O O Hf O Hf O O O O O O O O Hf O O O Ge O O Sr Ge O O Sr O O", "tags": "1010011110010111110000110000100011111101010100100001000111101011010101002212212212222111212111222221221121112122122111121111221212211121211112221111111111", "positions_angstrom": [[2.903, 5.326, 10.199], [8.64, 5.703, 7.621], [2.214, 9.79, 9.222], [5.654, 4.928, 6.811], [6.681, 10.021, 8.921], [5.956, 0.938, 9.182], [0.67, 4.167, 11.93], [2.541, 6.357, 11.423], [1.631, 4.819, 9.3], [6.353, 4.644, 8.258], [8.553, 8.902, 7.503], [1.242, 7.869, 14.566], [1.719, 0.686, 8.602], [8.183, 1.008, 12.033], [8.226, 6.19, 11.942], [9.19, 10.343, 11.495], [4.619, 0.635, 10.054], [9.496, 9.257, 15.883], [2.967, 1.622, 6.033], [2.766, 3.223, 5.722], [8.082, 9.222, 9.0], [2.188, 3.916, 8.091], [7.915, 7.827, 9.825], [1.402, 1.325, 11.557], [8.873, 7.211, 5.474], [7.969, 4.474, 8.468], [9.904, 9.843, 5.462], [2.728, 4.519, 6.676], [9.607, 4.108, 12.411], [0.227, 0.651, 6.003], [0.451, 7.987, 6.843], [4.494, 1.259, 5.54], [7.165, 3.564, 12.15], [9.09, 10.161, 9.868], [8.365, 4.474, 10.007], [2.809, 8.333, 9.447], [1.416, 1.578, 9.924], [6.28, 7.734, 11.859], [8.563, 2.838, 6.08], [2.883, 0.909, 12.004], [8.208, 5.837, 6.05], [6.821, 1.967, 10.087], [2.876, 1.287, 7.627], [5.53, 1.493, 12.344], [8.455, 3.114, 7.694], [5.592, 3.574, 5.946], [1.493, 5.517, 12.334], [9.53, 8.482, 6.29], [0.432, 0.506, 7.619], [6.58, 5.996, 6.003], [1.726, 0.815, 5.341], [1.921, 7.661, 10.659], [4.114, 5.325, 6.937], [0.811, 6.047, 8.63], [7.326, 1.817, 5.665], [7.83, 7.678, 11.443], [4.55, 9.54, 12.255], [4.388, 0.535, 11.668], [4.758, 8.103, 11.574], [1.43, 6.865, 7.378], [6.943, 1.996, 11.71], [1.761, 5.754, 6.227], [8.281, 4.623, 11.602], [0.586, 4.141, 10.308], [8.563, 4.352, 5.394], [3.862, 6.881, 12.212], [5.712, 1.647, 7.778], [4.342, 8.233, 9.998], [5.797, 2.002, 6.208], [8.714, 8.883, 12.093], [2.737, 7.598, 8.008], [9.898, 2.016, 5.699], [8.34, 3.101, 20.853], [9.814, 10.1, 22.238], [7.006, 8.306, 18.94], [9.816, 3.1, 22.238], [1.977, 8.35, 21.135], [7.878, 4.729, 15.163], [0.61, 4.848, 22.605], [3.09, 6.6, 20.85], [8.474, 1.778, 15.018], [5.811, 6.602, 20.656], [8.669, 1.351, 22.666], [3.418, 4.85, 22.664], [8.338, 6.603, 20.854], [7.026, 3.118, 17.142], [5.523, 3.053, 18.499], [5.615, 10.161, 18.467], [0.609, 8.351, 22.608], [1.742, 8.295, 19.024], [5.81, 10.1, 20.657], [8.246, 8.286, 17.239], [4.468, 3.547, 16.642], [0.267, 6.565, 18.574], [0.563, 3.099, 20.65], [5.858, 1.35, 22.613], [3.092, 3.1, 20.85], [8.669, 8.352, 22.667], [4.564, 3.099, 22.24], [4.465, 8.365, 18.965], [7.227, 1.351, 21.142], [3.417, 1.351, 22.663], [4.495, 1.362, 18.406], [4.324, 9.738, 16.836], [7.229, 4.851, 21.14], [6.982, 1.324, 18.967], [5.594, 6.607, 18.6], [0.488, 10.12, 18.6], [0.561, 10.099, 20.651], [1.735, 3.262, 17.003], [0.561, 6.601, 20.651], [8.67, 4.853, 22.665], [3.156, 8.301, 17.478], [7.225, 8.352, 21.143], [1.979, 4.849, 21.135], [1.603, 1.322, 19.0], [3.032, 4.806, 17.306], [9.327, 3.564, 14.833], [1.588, 6.566, 16.951], [4.561, 10.1, 22.241], [9.7, 8.503, 18.624], [6.971, 4.96, 18.994], [1.703, 4.905, 18.977], [8.205, 4.923, 17.374], [1.978, 1.351, 21.134], [9.814, 6.601, 22.238], [9.571, 3.371, 16.793], [5.858, 4.85, 22.61], [0.201, 0.275, 11.834], [4.562, 6.599, 22.24], [5.813, 3.099, 20.656], [8.108, 1.418, 16.95], [1.539, 9.625, 16.885], [4.425, 4.835, 18.836], [3.416, 8.35, 22.662], [9.694, 4.802, 18.814], [0.609, 1.351, 22.606], [9.4, 6.572, 17.038], [7.145, 10.108, 16.995], [9.765, 1.144, 18.052], [0.435, 3.073, 18.453], [3.089, 10.101, 20.85], [8.338, 10.101, 20.854], [5.857, 8.35, 22.615], [0.634, 9.445, 15.276], [4.215, 6.637, 17.026], [6.871, 6.616, 16.933], [3.018, 1.302, 16.337], [1.417, 6.206, 15.153], [1.261, 0.329, 14.529], [0.256, 5.014, 14.686], [5.452, 5.325, 15.176], [2.958, 5.387, 15.102], [1.228, 2.734, 12.369]]}, "run_times": ["melt and quench of 2 cells with the learned potential PET-MAD, 64 runs (154 atoms): 1,842 to 5,367 s each on 4 vCPUs (AMD EPYC, Intel Xeon).", "r²SCAN relaxation, 128 runs (154 atoms): 109 to 813 s each on 16 vCPUs (AMD EPYC, Intel Xeon).", "HSE06 single point, 4 runs (154 atoms): 447 to 645 s each on 16 vCPUs (AMD EPYC)."]}